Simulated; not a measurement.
{"formula": "LaMgFe2O6", "space_group": "P1", "property": "refractive index and optical absorption", "method": {"name": "r²SCAN+U by independent particles, moved to HSE06's gap, without excitons, local fields, phonons or spin–orbit coupling", "program": "dft", "known_error": "We have no test on magnets, and in our tests on 54 other crystals with direct gaps over 1.2 eV, it missed the refractive index measured below the gap by 3% on average."}, "notes": ["HSE06 can hold up moments and open a false gap in a compound that is really a metal, as many with one d electron or a mixed valence are.", "The onsets share the error of HSE06's gap. In our tests on 44 magnetic insulators of 3d metals, HSE06 missed the measured gap, mostly an edge of absorption, by 0.7 eV on average, and was usually too wide.", "Coordinates of k are in the reciprocal axes of the conventional cell.", "The remaining notes are on the crystal's structure and ground state.", "In our tests on oxides, the gap in r²SCAN with a U missed measured ones by 0.5 eV on average, and was about as often too wide as too narrow.", "r²SCAN+U can choose the wrong magnetic order, or give one to a crystal that really has none."], "caution": "Some of these results are doubtful; see the notes after them.", "values": {"refractive_index_at_long_wavelengths": 3.59, "electronic_permittivity": 12.9, "refractive_index_at_589_nm": 1.99, "refractive_index_at_589_nm_by_polarisation": {"at 31° from b": 1.77, "at 31° from a": 2.03, "at 37° from c": 2.14}, "birefringence_at_long_wavelengths": 0.846, "birefringence_at_589_nm": 0.365, "abbe_number": null, "onset_of_direct_absorption_at_1_per_μm_eV": 0.72, "onset_above_band_gap_eV": 0.04, "onset_of_direct_absorption_at_10_per_μm_eV": 0.74, "direct_absorption_at_589_nm_per_μm": 17, "efficiency_of_an_ideal_solar_cell_0.5_μm_thick_by_direct_absorption_percent": 22.3}, "structure": {"cell": {"a": 5.345, "b": 5.483, "c": 7.569, "alpha": 91.82, "beta": 90.18, "gamma": 90.01}, "sites": [["La", "1a", 0, 0, 0], ["La", "1a", 0.4946, 0.4888, 0.4847], ["Mg", "1a", 0.4995, 0.5832, 0.9498], ["Mg", "1a", 0.9931, 0.9052, 0.5359], ["Fe", "1a", 0.4957, 0.9939, 0.2465], ["Fe", "1a", 0.4985, 0.0125, 0.7381], ["Fe", "1a", 0.9943, 0.4931, 0.2384], ["Fe", "1a", 0.9977, 0.4759, 0.7475], ["O", "1a", 0.0568, 0.5314, 0.4872], ["O", "1a", 0.2084, 0.7891, 0.7717], ["O", "1a", 0.2416, 0.226, 0.2097], ["O", "1a", 0.2872, 0.7064, 0.1827], ["O", "1a", 0.3199, 0.3143, 0.7997], ["O", "1a", 0.379, 0.9976, 0.4859], ["O", "1a", 0.561, 0.9633, 0.0005], ["O", "1a", 0.7048, 0.7047, 0.7145], ["O", "1a", 0.731, 0.2493, 0.2775], ["O", "1a", 0.7722, 0.7891, 0.3058], ["O", "1a", 0.8178, 0.1737, 0.6863], ["O", "1a", 0.878, 0.4936, 0.9987]], "relaxed_in": "r²SCAN+U (U = 2.5 eV on Fe)", "starting_structure": "a calculated one from the Alexandria database"}, "ground_state": {"method": "r²SCAN+U", "program": "dft", "energy_above_hull_meV_per_atom": 110, "magnetic_order": "ferrimagnetic"}, "notes_on_the_results": {"notes": ["Every transition is moved up by 0.45 eV, which makes the least direct gap 0.72 eV, as in HSE06. The band gap in HSE06 is 0.68 eV, and without phonons nothing is absorbed between the two.", "The transition across r²SCAN+U's least direct gap, at a point near k = (0.05, 0.4, −0.5), is weak: its Kane energy 2|p|²/m is 0.41 eV, as a mean over polarisations. No transition at that point up to 3.0 eV higher has a mean Kane energy of 1 eV. But absorption is strong just above that gap, so the transition across the least direct gap doesn't describe the edge.", "The polarisations' onsets lie close together: their spread, from where one reaches 1 per μm to where all do, is 0.02 eV.", "Up to 8 eV, the mean ε₂, smoothed by 0.1 eV, has peaks of 13 at 1.1 eV, 5.1 at 3.7 eV, 6.3 at 4.6 eV and 3.1 at 6.8 eV.", "Light of 589 nm lies above the direct gap, so the index there is the real part of a complex one, which we haven't tested and which can change fast with the wavelength. The mean index rises by 0.3785 from 656 to 486 nm, for an Abbe number of 2.6, which doesn't count, since the crystal absorbs at or near those wavelengths.", "Sunlight (AM1.5G) offers 61.1 mA/cm² above the band gap of 0.68 eV, of which a film 500 nm thick on a mirror, with no reflection at its front, absorbs 59.8. With only the radiative loss of a perfect absorber with that gap, a film's efficiency would be 22.3%. That is as uncertain as the absorption near the edge.", "The shift exceeds the gap that it corrects, so the strength of the absorption near the edge is uncertain. Where that absorption is strong, the index is uncertain too, even at long wavelengths. In a magnet one shift for all transitions is crude, and those within an ion's own shell, which colour many such crystals, are missing. r²SCAN+U misplaces the f levels of La, so the transitions from or to them are unreliable.", "The remaining notes are on the crystal's structure and ground state.", "The crystal's relaxation moved far from the starting structure.", "The crystal's relaxation began in space group Pmn2_1 with 20 atoms in the primitive cell, and didn't keep that symmetry.", "Against the structure on which the magnetic orders were first compared, the lowest one's relaxation strains the crystal by up to 1.6% and shifts atoms by up to 0.34 Å."]}, "run_times": {"this_property": ["HSE06 single point with band energies, 3 runs (20 atoms, 32 k-points, bands at 7 k-points, spin-polarised): 77 s to 2.6 min each on 16 vCPUs, summing to 5.5 min.", "PBEsol+U single point, 6 runs (20 atoms, 12 k-points, spin-polarised): 13 to 23 s each on 4 vCPUs (Intel Xeon), summing to 2.0 min.", "PBEsol+U search for the lowest filling of the orbitals (20 atoms, 12 k-points, spin-polarised, light settings): 34 s on 4 vCPUs (Intel Xeon).", "r²SCAN+U single point with independent-particle optics (20 atoms, 192 k-points, 48-point k-mesh for the optics, 189 bands, k·p interpolation between the k-points, spin-polarised): 90 s on 16 vCPUs (AMD EPYC).", "r²SCAN+U single point with independent-particle optics (20 atoms, 192 k-points, 1 k-point for the optics, 67 empty bands, spin-polarised): 3.4 min on 16 vCPUs (Intel Xeon).", "Together these used 2.9 vCPU-hours."]}}